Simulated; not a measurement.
{"formula": "Cu3Ni2RhO6", "space_group": "C2/m", "property": "magnetocrystalline anisotropy and orbital moments", "method": {"name": "r²SCAN with spin–orbit coupling, by second variation with a local stand-in for r²SCAN's exchange–correlation kernel in the spins' response", "program": "dft", "known_error": "On 20 ferromagnetic metals in our tests, given their measured structures and orders, it had the measured easy direction for 15 and the anisotropy constant within a factor of two for 10, but another order can reverse its sign."}, "notes": ["The finest k-mesh has 2,352 points, with 82 empty bands and a smearing of 0.1 eV.", "An element's sites are numbered as they come in the structure.", "The remaining notes are on the crystal's structure and ground state.", "r²SCAN+U can choose the wrong magnetic order, or give one to a crystal that really has none."], "caution": "The crystal's structure or ground state is in some doubt; see the notes after the results.", "values": {"anisotropy_constant_MJ_per_m3": null}, "structure": {"cell": {"a": 5.184, "b": 9, "c": 5.959, "beta": 106.99}, "sites": [["Cu", "2a", 0, 0, 0], ["Cu", "4g", 0, 0.3422, 0], ["Ni", "4h", 0, 0.1667, 0.5], ["Rh", "2d", 0, 0.5, 0.5], ["O", "4i", 0.1099, 0, 0.3196], ["O", "8j", 0.1043, 0.3358, 0.32]], "relaxed_in": "r²SCAN+U (U = 3 eV on Cu and 2.4 eV on Ni)", "starting_structure": "a guess, made by putting other elements into another crystal's structure, and relaxing or resizing it with learned potentials"}, "ground_state": {"method": "r²SCAN+U", "program": "dft", "energy_above_hull_meV_per_atom": 49, "magnetic_order": "ferrimagnetic"}, "notes_on_the_results": {"notes": ["None of the figures below is given as a value, since it is an oxide or a halide that comes out as a metal, which is often false and then spoils the anisotropy.", "Spin–orbit coupling is added to the collinear state by second variation. In r²SCAN the spin moments within atomic spheres are Cu1 −0.14, Cu2 −0.13, Ni 1.35, Rh −0.32 μB. This calculation leaves out the U, so its moments and gap differ from the ground state's. The net spin moment gives μ₀M = 0.18 T. The magnetic atoms are taken to be those of Ni.", "The easiest direction comes out as [0.38 0 1]. Spins along b cost 0.103 meV per magnetic atom more, and along [1 0 −0.03], the hardest, 0.137. The barrier between the first two is K = 0.247 MJ/m³, to within about 0.020 from the k-points and their smearing.", "Orbital moments within atomic spheres, in second variation, with the spins along [0.38 0 1] and then along b, and positive where parallel to the atom's spin: Cu1 0.008 and 0.019; Cu2 0.008 and 0.022; Ni 0.065 and 0.059; Rh 0.049 and 0.037 μB.", "The remaining notes are on the crystal's structure and ground state.", "The crystal comes out as a metal with its U, which suits insulators: a U favours moments, and an order of charges or orbitals that would open a gap can be missed.", "The ground state leaves out spin–orbit coupling, which is strong on Rh, and can change or remove the moments, and with them the order and any gap."]}, "run_times": {"this_property": ["r²SCAN single point with force-theorem magnetic anisotropy, 2 runs (12 atoms, 294 k-points, spin-polarised): 53 s and 2.4 min (2,352-point k-mesh for the non-self-consistent bands) on 16 vCPUs (AMD EPYC).", "pymatgen, Ewald sums of magnetic dipoles: 1 s on 4 vCPUs (AMD EPYC).", "Together these used 53 vCPU-minutes."]}}